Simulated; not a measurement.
{"formula": "TlHg2UF6", "space_group": "Fm-3m", "property": "refractive index and optical absorption", "method": {"name": "r²SCAN+U by independent particles, moved to HSE06's gap, without excitons, local fields, phonons or spin–orbit coupling", "program": "dft", "known_error": "We have no test on magnets, and in our tests on 54 other crystals with direct gaps over 1.2 eV, it missed the refractive index measured below the gap by 3% on average."}, "notes": ["Spin–orbit coupling, which is left out, splits a partly filled f shell, and may change the gap and this spectrum markedly.", "The onsets share the error of HSE06's gap. We have no test on such magnets, and in our tests on four magnetic dioxides of actinides HSE06 missed the measured gap by 0.3 eV on average.", "The remaining notes are on the crystal's structure and ground state.", "The ground state's moments on uranium are the spins alone, without the orbital moments that spin–orbit coupling brings. The real moments on uranium, and their order, may be quite different, or they may vanish.", "In our tests on UO₂, CeO₂ and CeF₃, the gap in r²SCAN+U was about 1 to 3 eV too narrow (against the measured gaps in Chen and Kaltsoyannis, J. Phys. Chem. C 126, 11426, 2022; Lukens et al., Chemical Science, 2023; and Itoh et al., Journal of Luminescence, 2009).", "With spin–orbit coupling a gap in r²SCAN+U is usually too narrow, so it needn't be nearer the real one than the gap without.", "r²SCAN+U can choose the wrong magnetic order, or give one to a crystal that really has none."], "caution": "The crystal's structure or ground state is in some doubt; see the notes after the results.", "values": {"refractive_index_at_long_wavelengths": 1.81, "electronic_permittivity": 3.28, "refractive_index_at_589_nm": 1.87, "abbe_number": 17, "onset_of_direct_absorption_at_1_per_μm_eV": 2.97, "onset_above_band_gap_eV": 0.16, "onset_of_direct_absorption_at_10_per_μm_eV": 4.89, "direct_absorption_at_589_nm_per_μm": 0, "efficiency_of_an_ideal_solar_cell_0.5_μm_thick_by_direct_absorption_percent": 4.7}, "structure": {"cell": {"a": 9.83}, "sites": [["Tl", "4a", 0, 0, 0], ["Hg", "8c", 0.25, 0.25, 0.25], ["U", "4b", 0.5, 0.5, 0.5], ["F", "24e", 0.288, 0, 0]], "relaxed_in": "r²SCAN+U (U = 1 eV on uranium)", "starting_structure": "a calculated one from the Alexandria database"}, "ground_state": {"method": "r²SCAN+U", "program": "dft", "energy_above_hull_meV_per_atom": 86, "magnetic_order": "ferromagnetic", "kind_of_order_is_decided_in_this_method": false}, "notes_on_the_results": {"notes": ["Every transition is moved up by 0.52 eV, which makes the least direct gap 2.83 eV, as in HSE06. The band gap in HSE06 is 2.81 eV, and without phonons nothing is absorbed between the two.", "The transition across r²SCAN+U's least direct gap, at Γ, is forbidden or nearly so: its Kane energy 2|p|²/m is under 0.01 eV. The first transition at that point whose mean Kane energy is 1 eV or more lies 2.38 eV higher.", "Up to 10 eV, the mean ε₂, smoothed by 0.1 eV, has 5 peaks, of which the lowest in energy and the most prominent are 0.34 at 3.5 eV, 4.9 at 5.7 eV, 3.9 at 6.3 eV and 3.8 at 7.5 eV.", "Sunlight (AM1.5G) offers 3.0 mA/cm² above the band gap of 2.81 eV, of which a film 500 nm thick on a mirror, with no reflection at its front, absorbs 2.0. With only the radiative loss of a perfect absorber with that gap, a film's efficiency would be 4.7%.", "In a magnet one shift for all transitions is crude, and those within an ion's own shell, which colour many such crystals, are missing. With Tl and uranium, spin–orbit coupling could lower the edge by anything from almost nothing to about 1.2 eV, and no value from this spectrum is corrected for that. If p, d or f levels of Tl, Hg and uranium form a band edge, spin–orbit coupling mixes them, which can brighten a weak or forbidden transition, though not one that parity forbids. r²SCAN+U misplaces the f levels of uranium, so the transitions from or to them are unreliable.", "The remaining notes are on the crystal's structure and ground state.", "The magnetic order is undecided, since the lowest states are too close to rank with confidence.", "The gap depends on the order: in r²SCAN+U and on the same k-points, another state, with opposed spins and no net moment, has a gap that is 0.06 eV wider."]}, "run_times": {"this_property": ["HSE06 single point with band energies, 2 runs (10 atoms, 3×3×3 k-mesh, bands at 3 k-points, spin-polarised): 61 to 65 s each on 16 vCPUs (Intel Xeon).", "PBEsol+U single point, 2 runs (10 atoms, 16 k-points, spin-polarised): 10 s each on 4 vCPUs (Intel Xeon).", "PBEsol+U search for the lowest filling of the orbitals (10 atoms, 16 k-points, spin-polarised, light settings): 44 s on 4 vCPUs (Intel Xeon).", "r²SCAN+U single point with independent-particle optics, 2 runs (10 atoms, 6×6×6 k-mesh, spin-polarised): 78 s (1 k-point for the optics, 30 empty bands) and 7.8 min (57 empty bands, k·p interpolation between the k-points) on 4 vCPUs (Intel Xeon).", "Together these used 74 vCPU-minutes."]}}